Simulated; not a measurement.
{"formula": "HgSb4S8", "space_group": "C2/c", "property": "a calculation that gave no result", "of": "the electronic and static permittivities, Born charges and optical vibrations at Γ", "method": {"name": "the dielectric response, starting from the crystal as relaxed in r²SCAN0", "program": "Our DFT code and perhaps 0.2.0", "in_general": "Perturbation theory gives the electronic permittivity and, except in most magnets, the Born charges. Where it can't take the ground state's functional, another stands in. Harmonic vibrations give the ions' part. Against measurements, r²SCAN's electronic permittivity was typically 5% off (HSE06's 2%), at worst 31% high or 66% low, and the top frequency 3%. Across 120 crystals, r²SCAN's static permittivity was typically 4% off below 20, and 21% above. Our DFT code gives the electrons' response and force constants. A repeat uses VASP. Our own scripts take slopes where runs give only forces or Berry phases, impose symmetry and sum rules, find the modes, and apply Gonze and Lee's formulas."}, "notes": ["Its times may leave out other runs that it had begun."], "structure": {"cell": {"a": 21.992, "b": 4.232, "c": 30.24, "beta": 103.37}, "sites": [["Hg", "4a", 0, 0, 0], ["Hg", "4e", 0, 0.4999, 0.25], ["Sb", "8f", 0.07, 0.1316, 0.8686], ["Sb", "8f", 0.0712, 0.3696, 0.1182], ["Sb", "8f", 0.2163, 0.3996, 0.0436], ["Sb", "8f", 0.2171, 0.1567, 0.7918], ["S", "8f", 0.0382, 0.025, 0.6709], ["S", "8f", 0.0366, 0.4768, 0.4216], ["S", "8f", 0.0905, -0.0044, 0.5584], ["S", "8f", 0.0889, 0.494, 0.3096], ["S", "8f", 0.184, 0.4531, 0.2295], ["S", "8f", 0.1848, 0.0274, 0.9795], ["S", "8f", 0.2233, 0.0287, 0.6486], ["S", "8f", 0.2232, 0.482, 0.8986]], "relaxed_in": "r²SCAN0", "starting_structure": "a measured one from the Crystallography Open Database"}, "notes_on_the_results": {"notes": ["It was stopped before it finished."]}, "run_times": {"this_calculation": ["Our DFT code, r²SCAN DFPT Γ-point phonons with their ground state, 2 runs (52 atoms): 7.7 min (12 k-points) and 14 min (20 k-points) on 16 vCPUs (AMD EPYC).", "Our DFT code, r²SCAN0 single point (52 atoms, 12 k-points): 4.5 min on 16 vCPUs (AMD EPYC).", "Our DFT code, r²SCAN0 DFPT permittivity and Born charges with their ground state, unfinished (52 atoms, 12 k-points): 10 h on 32 vCPUs (AMD EPYC).", "Together these used 327 vCPU-hours."]}}